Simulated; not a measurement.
{"formula": "Sm2O2(CN2)", "space_group": "P-3m1", "property": "point defect", "of": {"defect": "N on O's site"}, "method": {"name": "r²SCAN supercell at one k-point, searched from several starting structures in PBEsol, relaxed in VASP, given its energies by single points in our DFT code, corrected for its size, and set against HSE06's band edges", "program": "VASP 6.6.1 for the supercells' structures, with our DFT code for their energies, our DFT code for the band edges and the permittivity, and pydefect 0.10.1 for the correction", "known_error": "This sort of defect wasn't checked systematically, but donors' levels deeper than 0.1 eV were 0.4 eV from measured ones on average, and anion vacancies' 0.6 eV; formation energies were 0.5 eV off for Schottky and Frenkel pairs, nearly all in halides, and a like calculation of neutral oxygen vacancies was 0.8 eV off. All those tests but the oxygen vacancies' had VASP's energies for the supercells, and not our DFT code's. The cells weren't relaxed again in our DFT code, which would usually change the energies only slightly. A capture's relaxation and emission peak are more sensitive to that."}, "notes": ["Charges from +3 to −1 were calculated, in a supercell of 63 atoms whose images lie 10.6 Å apart. There, at one mean-value k-point, away from Γ, VASP relaxed 18 defect structures with PBEsol, and then, with r²SCAN, the best at each charge that the defect held. A relaxation stops, often at its first step in the second functional, once it is predicted to gain under 4 meV more in the first or 8 meV in the second, and that gain is counted. One that runs out of steps may have up to 50 meV left. The size correction (after Kumagai and Oba) uses a static permittivity of 10.5 to 12.1 by axis.", "Aligned by the mean electrostatic potential, HSE06's valence-band top lies 0.54 eV below r²SCAN's, and its conduction-band bottom 0.29 eV above r²SCAN's, whose gap is 4.22 eV with the supercell's settings. The 4f electrons of Sm are held in the core, so any band edge, level or trapping that they would bring is left out. Unless it is said below, a deep level stays put while those edges move, so its depth changes by that edge's shift.", "The remaining notes are on the crystal's structure and ground state.", "Sm is calculated as trivalent, with its 4f electrons held in the core, so their moment and levels are left out. Its PAW file is pslibrary's, regenerated with an added f projector that was set by agreement with VASP.", "Sm's empty 4f level may really lie below the conduction band, and narrow the gap.", "The gap in r²SCAN is usually too narrow, unless a real 4f level lies inside it."], "caution": "Some of these results are doubtful; see the notes after them.", "values": {"host_band_gap_eV": 5.05, "stable_charges": null, "transition_levels": [{"charges": "+3/+2", "above_valence_band_eV": null, "below_conduction_band_eV": null}, {"charges": "+2/+1", "above_valence_band_eV": null, "below_conduction_band_eV": null}, {"charges": "+1/0", "above_valence_band_eV": null, "below_conduction_band_eV": null}, {"charges": "0/-1", "above_valence_band_eV": 1.53, "below_conduction_band_eV": 3.52}], "formation_energy_with_fermi_level_at_valence_band_top_eV": {"+3": null, "+2": null, "+1": null, "0": 2.14, "-1": 3.67}, "formation_energy_with_fermi_level_in_mid_gap_eV": 1.14, "growth_for_these_energies": {"favours_the_defect": "most", "chemical_potentials_from_elements_at_0_K_eV": {"N": -1.03, "O": -4.68}, "in_equilibrium_with": ["elemental C", "N₂ gas at 1000 K and 1 bar", "solid SmN from the Materials Project"]}, "opposite_growth": {"chemical_potentials_from_elements_at_0_K_eV": {"N": -1.03, "O": -4.36}, "in_equilibrium_with": ["elemental C", "N₂ gas at 1000 K and 1 bar", "solid Sm₂O₃ from the Materials Project"], "adds_to_formation_energy_eV": 0.33}, "unpaired_electrons": {"+3": null, "+2": null, "+1": 0, "0": 1, "-1": 0}, "capture_of_a_carrier": {"charge_before": 0, "captures": "electron", "zero_phonon_line_eV": 3.52, "relaxation_energy_eV": 0.82, "mean_phonon_energy_meV": 52, "huang_rhys_factor": 15.7, "classical_barrier_to_nonradiative_capture_eV": 2.21, "emission_peak_if_radiative_eV": 2.7, "emission_width_at_300_K_eV": 0.56}}, "structure": {"cell": {"a": 3.828, "c": 8.269}, "sites": [["Sm", "2d", "1/3", "2/3", 0.3207], ["C", "1a", 0, 0, 0], ["O", "2d", "1/3", "2/3", 0.6031], ["N", "2c", 0, 0, 0.1485]], "relaxed_in": "r²SCAN", "starting_structure": "a calculated one from the Materials Project"}, "ground_state": {"method": "r²SCAN", "program": "our DFT code", "energy_above_hull_meV_per_atom": 0, "magnetic_order_without_4f_moments": "none"}, "notes_on_the_results": {"notes": ["The formation energies and levels are from single points in our DFT code with r²SCAN, at the same k-point, on the structures that VASP relaxed: the perfect cell's and the defect's at charges of +3, +2, +1, 0 and −1. The elements' energies are our DFT code's too, as the chemical potentials are. The structures, the spins, the orbitals that decide which states count and the relaxation that follows a capture are VASP's. So are r²SCAN's own gap and band edges above. Our DFT code holds the 4f electrons of Sm in the core too, with an f projector that was set by agreement with VASP.", "At a charge of −1, it has 4 Sm at 2.26 Å and 3 O at 2.85 Å, where O had 4 Sm at 2.30 to 2.34 Å and 3 O at 2.79 Å. At a charge of 0, with one unpaired electron and 68% of the atoms' spin on one N, it has 4 Sm at 2.33 to 2.39 Å and 3 O at 2.82 Å, where O had 4 Sm at 2.30 to 2.34 Å and 3 O at 2.79 Å. At a charge of +2, with one unpaired electron and 86% of the atoms' spin on one N and one O, it has 3 O at 1.40 to 2.81 Å and 2 Sm at 2.37 to 2.40 Å, where O had 4 Sm at 2.30 to 2.34 Å and 3 O at 2.79 Å (of which 2 Sm are now 2.75 Å away), and lies 0.7 Å off the site, and one O atom has moved 0.7 Å towards the defect's site. At a charge of +3, with two unpaired electrons and 88% of the atoms' spin on one N and one O, it has 3 O at 1.28 to 2.75 Å, where O had 4 Sm at 2.30 to 2.34 Å and 3 O at 2.79 Å (of which 4 Sm are now 2.52 to 2.73 Å away), and lies 0.6 Å off the site, and one O atom has moved 0.9 Å towards the defect's site.", "At a charge of 0 the defect can capture an electron from the conduction-band bottom, which frees 3.52 eV. The atoms then move, by 2.3 amu^½ Å in mass-weighted distance, and give 0.82 eV to phonons, so the emission peaks at 2.70 eV. Of that relaxation, 0.31 eV is the correction for the cell's size, mostly for the ions' polarisation beyond it. The motion and its forces are only those within the cell. By the forces that set off that motion, the phonons' mean energy is 52 meV, and so the Huang–Rhys factor is 16. That makes the band 0.49 eV wide at half its height in the cold, and 0.56 eV at 300 K. The two states' parabolas cross 2.2 eV up, which is the classical barrier to capture without light. Any error in HSE06's gap passes into these energies. Stiff modes rule the phonons' mean energy, so the Huang–Rhys factor is a lower bound. In our tests in GaN, this method's emission peaks were 0.15 to 0.9 eV too low.", "The closed shell at a charge of +1 came out unstable beside a stable open one, from whose structure it wasn't started. So a lower form or spin of it may have been missed, and its energy and levels aren't settled.", "These numbers aren't settled, and are only for information. With the Fermi level at the valence-band top, the formation energy came out at 1.28 eV at a charge of +1.", "N₂ and O₂ are taken as no richer than at 1000 K and 1 bar, and all else is at 0 K. With the Fermi level near enough to the valence-band top, or less than 1.38 eV below the conduction-band bottom, its energy is below zero, so it would form until it had pushed the Fermi level back.", "Its structure at a charge of +1 isn't described here, and may differ by bonds that are broken or made. Each charge's spin was chosen at a k-point that splits degenerate levels, and in PBEsol unless another came close there, so a higher one may be the true one. Only the nearest neighbours are listed, so longer bonds may be left out. HSE06 often makes so wide a gap too narrow, by a few tenths of an eV or, in the widest, by over 2 eV, so levels may lie further from one edge or both than is given, and one just inside the true gap may be missed. The edges' error also passes into the formation energies of charged states, and of those with a shallow or localised carrier.", "With two or more holes, this defect may have a lower structure than the search found, since the atoms around it can then bond or move in more ways than were tried. So the values that this is likeliest to change aren't given, and the others are for the structures that were found."]}, "run_times": {"this_property": ["Our DFT code, r²SCAN single point (7 atoms, 108 k-points): 4 s on 4 vCPUs (Intel Xeon).", "Our DFT code, HSE06 single point with band energies (7 atoms, 75 k-points, bands at 2 k-points): 15 s on 16 vCPUs (Intel Xeon).", "Our DFT code, r²SCAN single point with band energies (7 atoms, 243 k-points, bands at 4 k-points): 6 s on 4 vCPUs (Intel Xeon).", "Our DFT code, r²SCAN DFPT Γ-point phonons, permittivity and Born charges with their ground state (7 atoms, 108 k-points, 144-point k-mesh for the field's response in a reduced basis, 400-point k-mesh for the sum of the electric susceptibility): 2.1 min on 4 vCPUs (AMD EPYC).", "pydefect, finite-size charge corrections, 23 runs: 2 to 3 s each on 4 vCPUs, summing to 51 s.", "Our DFT code, r²SCAN single point, 6 runs (63 atoms, 1 k-point): from 4 s (charged cell) to 9 s (spin-polarised, charged cell) on 16 vCPUs (Intel Xeon), summing to 44 s.", "Its runs, timed or not, include those on the perfect crystal, and any on an element, but not those behind its hull of competing phases."]}}